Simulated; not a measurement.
{"formula": "SrSn2GeBr8", "space_group": "P2/m", "property": "effective masses", "method": {"name": "r²SCAN+rVV10 without spin–orbit coupling or phonons, as the bare bands' conductivity masses, averaged over each edge's carriers at 300 K", "program": "The DFT code and BoltzTraP2 26.3.1", "known_error": "In our tests against HSE06 with spin–orbit coupling, r²SCAN's mean masses were 8% off for the electrons of 12 semiconductors and 13% off for the holes of nine, which were mostly too light."}, "notes": ["A carrier's mass is the harmonic mean over directions.", "The distance to the next band is the least at one k-point, among the states within 0.1 eV of the edge.", "Spin–orbit coupling on its heavy atoms can change the masses markedly.", "Coordinates of k are in the reciprocal axes of the conventional cell.", "The remaining notes are on the crystal's structure and ground state.", "The gap of a halide in r²SCAN+rVV10 is typically 25 to 35% too narrow, by our tests."], "values": {"electron_mass_mₑ": 0.81, "electron_masses_by_direction_mₑ": {"along b": 0.64, "at 4° from the normal to the ab plane": 0.71, "at 4° from a": 1.4}, "electron_density_of_states_mass_mₑ": 1.8, "effective_density_of_conduction_states_at_300_K_per_cm3": 5.8e+19, "conduction_bottom_at": "near k = (0.19, 0, −0.04)", "distance_to_the_next_conduction_band_eV": 0.0, "hole_mass_mₑ": 0.6, "hole_masses_by_direction_mₑ": {"at 11° from c": 0.52, "along b": 0.59, "at 11° from the normal to the bc plane": 0.71}, "hole_density_of_states_mass_mₑ": 0.58, "effective_density_of_valence_states_at_300_K_per_cm3": 1.1e+19, "valence_top_at": "zone-boundary point k = (0, 0.5, 0)", "distance_to_the_next_valence_band_eV": 0.75}, "structure": {"cell": {"a": 6.656, "b": 8.673, "c": 7.002, "beta": 90.33}, "sites": [["Sr", "1a", 0, 0, 0], ["Sn", "2l", 0.5, 0.2596, 0.5], ["Ge", "1b", 0, 0.5, 0], ["Br", "2m", 0.2526, 0, 0.6421], ["Br", "2n", 0.2351, 0.5, 0.6673], ["Br", "4o", 0.2474, 0.2683, 0.1495]], "relaxed_in": "r²SCAN+rVV10", "starting_structure": "a calculated one from the Alexandria database"}, "ground_state": {"method": "r²SCAN+rVV10", "program": "dft", "energy_above_hull_meV_per_atom": 57, "magnetic_order": "none"}, "run_times": {"this_property": ["r²SCAN+rVV10 single point with band energies, 6 runs (12 atoms, 24 k-points): from 13 s (bands at 48 k-points) to 27 s (bands at 320 k-points) on 16 vCPUs (Intel Xeon), summing to 1.8 min.", "r²SCAN+rVV10 single point with band energies (12 atoms, 24 k-points, bands at 1 k-point): 8 s on 4 vCPUs (Intel Xeon).", "BoltzTraP2, band interpolation and Boltzmann transport (12 atoms, 4 bands, 723 irreducible k-points): 23 s on 4 vCPUs (Intel Xeon).", "Together these used 31 vCPU-minutes."]}}